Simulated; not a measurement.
{"material": "amorphous Ta₀.₉Si₀.₁O₂.₄₅ on monolayer MoTe₂", "family": "amorphous insulators on monolayer channels", "design": {"channel": "MoTe2", "host": "Ta", "guest": "Si", "share": 0.1, "nitrogen": 0}, "what": "one cell of amorphous Ta₀.₉Si₀.₁O₂.₄₅", "formula": "Ta26O71Si3", "method": "Quenched from the melt with the learned potential PET-MAD, which also gave the vibrations, and relaxed with its cell in r²SCAN (our DFT code). The gap with vibrations is from one snapshot, so its difference from the gap at rest is noisy. A gap is at Γ. It passes over one filled level for every 20 anions, and up to as many empty ones that are spread over fewer than ten atoms. The optical permittivity is from r²SCAN in VASP.", "check_against_measurements": {"summary": "This method failed its check, against 20 barriers for holes by photoemission on MoS₂ and WS₂ of one or more layers. A change of insulator was 1.31 eV off (root mean square), where 0.5 was allowed and predicting no change gives 1.28. The values were 1.0 eV off, and the worst, one each of TiO₂ and ZnO, 2.5 eV. Three changes of channel on silica were 0.95 eV off, against 0.57. Six conduction edges by internal photoemission were from 0.4 eV too low to 1.4 eV too high. These figures are from before hydrogen was tethered to the anions in the melt. The channel's gap, which the barrier for electrons subtracts, is unchecked, as are the density, the permittivity and the bonds.", "properties": {}}, "caveats": ["By our own rule, a cell is partly crystallised if its cations' strongest Bragg peak is over half a perfect crystal's. Glassy ones have 0.15 to 0.4 of it, and some lie between.", "The hybrid's gaps of these glasses can miss those of real films by about 2 eV either way. Silica's is 9.9 eV against a measured 8.9 (Afanas'ev and Stesmans, 2000)."], "quench_ps": 13.8, "partly_crystallised": false, "density_g_cm3": 6.714, "optical_permittivity_zz": 3.732, "gap_ev": {"r2scan": 3.941, "hse06": 5.012, "dielectric_dependent_pbe0": 5.946, "dielectric_dependent_pbe0_with_vibrations": 5.74}, "cations": {"Si": {"anions_around": 4.333, "median_bond_angstrom": 1.638}, "Ta": {"anions_around": 5.769, "median_bond_angstrom": 1.954}}, "largest_force_left_ev_angstrom": 0.021, "structure_from_learned_potential": {"lattice_angstrom": [[11.56, 0.0, 0.0], [0.0, 11.56, 0.0], [0.0, 0.0, 11.56]], "sites_fractional": [["Si", 0.1884, 0.6499, 0.3588], ["Ta", 0.2751, 0.9122, 0.6461], ["Si", 0.785, 0.3431, 0.0567], ["Ta", 0.6843, 0.6168, 0.6106], ["Ta", 0.1795, 0.5475, 0.9405], ["O", 0.28, 0.6069, 0.4608], ["O", 0.2435, 0.4115, 0.8685], ["Ta", 0.5966, 0.1232, 0.1], ["O", 0.0847, 0.4576, 0.0601], ["O", 0.2104, 0.0572, 0.6247], ["O", 0.0523, 0.219, 0.9202], ["O", 0.3013, 0.855, 0.4853], ["O", 0.3421, 0.5758, 0.9913], ["Ta", 0.36, 0.2989, 0.8142], ["O", 0.1287, 0.5492, 0.2823], ["O", 0.7927, 0.737, 0.0017], ["O", 0.5737, 0.592, 0.0073], ["O", 0.008, 0.1581, 0.709], ["O", 0.4121, 0.7717, 0.6415], ["O", 0.76, 0.1638, 0.7507], ["O", 0.0518, 0.3653, 0.6066], ["O", 0.8843, 0.3372, 0.4309], ["Ta", 0.8279, 0.9997, 0.293], ["O", 0.6462, 0.7739, 0.6535], ["Ta", 0.0373, 0.7067, 0.7503], ["O", 0.8846, 0.3575, 0.7866], ["Ta", 0.1826, 0.8508, 0.0263], ["Ta", 0.5433, 0.8704, 0.7371], ["O", 0.9966, 0.578, 0.8913], ["O", 0.1798, 0.016, 0.3498], ["O", 0.3861, 0.9456, 0.7573], ["O", 0.0891, 0.7325, 0.4117], ["O", 0.9626, 0.8012, 0.8509], ["O", 0.5009, 0.2373, 0.745], ["O", 0.4333, 0.952, 0.303], ["Ta", 0.1154, 0.1668, 0.2973], ["Ta", 0.1334, 0.217, 0.6191], ["O", 0.8879, 0.0227, 0.9007], ["O", 0.8893, 0.5819, 0.1861], ["O", 0.3035, 0.1633, 0.8684], ["Ta", 0.0143, 0.4643, 0.2008], ["O", 0.583, 0.1376, 0.9415], ["O", 0.2724, 0.2368, 0.2828], ["O", 0.7963, 0.4703, 0.9887], ["O", 0.6457, 0.3186, 0.3567], ["Ta", 0.1762, 0.1472, 0.9862], ["Ta", 0.6093, 0.1146, 0.7732], ["Ta", 0.7434, 0.6214, 0.1193], ["O", 0.9475, 0.571, 0.6849], ["O", 0.5301, 0.585, 0.5593], ["Ta", 0.9295, 0.7359, 0.4609], ["O", 0.7309, 0.5866, 0.7707], ["O", 0.1116, 0.199, 0.463], ["Ta", 0.8632, 0.5065, 0.8302], ["O", 0.2721, 0.2907, 0.6712], ["O", 0.1283, 0.1159, 0.1368], ["O", 0.2516, 0.9132, 0.1531], ["O", 0.5017, 0.7519, 0.3829], ["O", 0.4634, 0.1821, 0.1677], ["Ta", 0.4162, 0.6914, 0.5021], ["Ta", 0.7784, 0.2584, 0.3264], ["O", 0.6833, 0.7329, 0.215], ["O", 0.4144, 0.4005, 0.1718], ["O", 0.4703, 0.7672, 0.1322], ["O", 0.9561, 0.5633, 0.4448], ["O", 0.1571, 0.8231, 0.7037], ["Ta", 0.9037, 0.1753, 0.8394], ["O", 0.1787, 0.6292, 0.7976], ["Ta", 0.5634, 0.8506, 0.2512], ["O", 0.1524, 0.6874, 0.0323], ["O", 0.8323, 0.2417, 0.9764], ["O", 0.0555, 0.323, 0.2647], ["O", 0.3188, 0.8091, 0.9438], ["O", 0.7331, 0.143, 0.1938], ["O", 0.7631, 0.4695, 0.5842], ["O", 0.6454, 0.3143, 0.0696], ["O", 0.5774, 0.9671, 0.1238], ["O", 0.469, 0.3786, 0.9264], ["O", 0.2673, 0.7368, 0.284], ["Ta", 0.4411, 0.7082, 0.9865], ["Ta", 0.9213, 0.444, 0.5458], ["Si", 0.3525, 0.2712, 0.1759], ["O", 0.6521, 0.4994, 0.1759], ["O", 0.9626, 0.778, 0.6082], ["O", 0.6346, 0.956, 0.8409], ["O", 0.8523, 0.3537, 0.1804], ["O", 0.8201, 0.9444, 0.1314], ["O", 0.5238, 0.757, 0.8573], ["O", 0.1645, 0.99, 0.9361], ["Ta", 0.2846, 0.9007, 0.3186], ["Ta", 0.5303, 0.4407, 0.0635], ["O", 0.8976, 0.8692, 0.3706], ["Ta", 0.8796, 0.8793, 0.9929], ["O", 0.6769, 0.9316, 0.3286], ["O", 0.2792, 0.261, 0.0584], ["O", 0.7719, 0.6836, 0.4902], ["O", 0.0169, 0.8631, 0.0673], ["O", 0.5667, 0.0185, 0.6486], ["O", 0.7798, 0.114, 0.4057], ["O", 0.9614, 0.0993, 0.283]]}, "structure_after_r2scan": {"lattice_angstrom": [[11.172, -0.051, -0.346], [-0.051, 11.331, -0.124], [-0.346, -0.124, 11.588]], "sites_fractional": [["Si", 0.1628, 0.6304, 0.4097], ["Ta", 0.2866, 0.9154, 0.6623], ["Si", 0.7846, 0.3428, 0.0366], ["Ta", 0.6853, 0.6002, 0.5958], ["Ta", 0.1737, 0.5553, 0.9217], ["O", 0.2523, 0.5992, 0.5249], ["O", 0.2311, 0.411, 0.8714], ["Ta", 0.6057, 0.0533, 0.1076], ["O", 0.0981, 0.4908, 0.0648], ["O", 0.2238, 0.0642, 0.6242], ["O", 0.0544, 0.2326, 0.9349], ["O", 0.307, 0.8565, 0.5035], ["O", 0.3239, 0.6178, 0.9852], ["Ta", 0.3638, 0.3111, 0.8152], ["O", 0.1292, 0.5315, 0.3074], ["O", 0.7755, 0.7372, 0.0085], ["O", 0.5763, 0.6052, 0.0362], ["O", 0.0219, 0.1657, 0.7027], ["O", 0.4178, 0.7642, 0.6577], ["O", 0.7559, 0.1652, 0.7425], ["O", 0.0398, 0.366, 0.5911], ["O", 0.9034, 0.4041, 0.3791], ["Ta", 0.8271, 0.0256, 0.2755], ["O", 0.6603, 0.7574, 0.658], ["Ta", 0.0326, 0.722, 0.7589], ["O", 0.8925, 0.3603, 0.7825], ["Ta", 0.1501, 0.8796, 0.0262], ["Ta", 0.5595, 0.8475, 0.7515], ["O", 0.99, 0.5843, 0.8878], ["O", 0.1685, 0.0022, 0.359], ["O", 0.4046, 0.946, 0.7792], ["O", 0.0961, 0.7643, 0.3921], ["O", 0.9092, 0.7986, 0.8326], ["O", 0.5078, 0.2354, 0.7613], ["O", 0.3988, 0.9213, 0.2893], ["Ta", 0.1368, 0.1525, 0.2846], ["Ta", 0.14, 0.2164, 0.6048], ["O", 0.9004, 0.0295, 0.8792], ["O", 0.903, 0.5878, 0.1898], ["O", 0.3076, 0.174, 0.87], ["Ta", 0.0221, 0.4576, 0.1969], ["O", 0.5908, 0.0989, 0.9537], ["O", 0.302, 0.21, 0.2915], ["O", 0.7963, 0.4741, 0.9778], ["O", 0.6442, 0.3287, 0.3657], ["Ta", 0.187, 0.1523, 0.9856], ["Ta", 0.6132, 0.1077, 0.7871], ["Ta", 0.7457, 0.6308, 0.1324], ["O", 0.9217, 0.5901, 0.6805], ["O", 0.5243, 0.5741, 0.5459], ["Ta", 0.9326, 0.7622, 0.4594], ["O", 0.6993, 0.5528, 0.753], ["O", 0.1138, 0.2029, 0.4448], ["Ta", 0.8517, 0.5064, 0.8233], ["O", 0.2749, 0.3054, 0.6649], ["O", 0.1703, 0.067, 0.1271], ["O", 0.1799, 0.8237, 0.1807], ["O", 0.5206, 0.7653, 0.4191], ["O", 0.4795, 0.1472, 0.1618], ["Ta", 0.3986, 0.6901, 0.5087], ["Ta", 0.7778, 0.2895, 0.3113], ["O", 0.6955, 0.7381, 0.2399], ["O", 0.4423, 0.3815, 0.1914], ["O", 0.4557, 0.7147, 0.1837], ["O", 0.0232, 0.6013, 0.477], ["O", 0.1628, 0.8327, 0.7195], ["Ta", 0.9141, 0.1806, 0.8291], ["O", 0.16, 0.6043, 0.7655], ["Ta", 0.547, 0.8306, 0.2736], ["O", 0.1259, 0.7465, 0.9282], ["O", 0.8271, 0.2374, 0.9591], ["O", 0.0796, 0.3011, 0.2251], ["O", 0.3241, 0.8572, 0.01], ["O", 0.7278, 0.1631, 0.1921], ["O", 0.7683, 0.4514, 0.5641], ["O", 0.6419, 0.3216, 0.0454], ["O", 0.5426, 0.8949, 0.0955], ["O", 0.4575, 0.4039, 0.9298], ["O", 0.2933, 0.6917, 0.3544], ["Ta", 0.4401, 0.7438, 0.0205], ["Ta", 0.9312, 0.4706, 0.5324], ["Si", 0.3814, 0.2489, 0.187], ["O", 0.6737, 0.49, 0.1891], ["O", 0.9679, 0.8056, 0.6068], ["O", 0.6844, 0.9297, 0.8502], ["O", 0.8622, 0.3544, 0.1599], ["O", 0.7745, 0.9756, 0.0982], ["O", 0.5209, 0.7603, 0.8803], ["O", 0.1595, 0.0007, 0.9139], ["Ta", 0.2495, 0.8655, 0.3271], ["Ta", 0.5377, 0.4457, 0.078], ["O", 0.8761, 0.892, 0.3707], ["Ta", 0.835, 0.8868, 0.9577], ["O", 0.6479, 0.9732, 0.2811], ["O", 0.2887, 0.2599, 0.0751], ["O", 0.7949, 0.6643, 0.4807], ["O", 0.981, 0.8876, 0.047], ["O", 0.575, 0.9997, 0.6671], ["O", 0.8209, 0.1469, 0.392], ["O", 0.9755, 0.0811, 0.2394]]}, "run_times": ["r²SCAN and HSE06 on the channel in our DFT code, 2 runs (3 to 12 atoms): 17 to 235 s each on 16 vCPUs (AMD EPYC, Intel Xeon).", "melt, quench and vibrations of the glass with PET-MAD, 6 runs (100 atoms): 1,555 to 1,980 s each on 4 vCPUs (AMD EPYC).", "r²SCAN relaxation of the glass in our DFT code, 6 runs (100 atoms): 198 to 371 s each on 16 vCPUs (AMD EPYC, Intel Xeon).", "levels of the glass in our DFT code, once with HSE06 and twice with dielectric-dependent PBE0, 6 runs (100 atoms): 230 to 503 s each on 16 vCPUs (AMD EPYC, Intel Xeon).", "melt and quench of the film with PET-MAD, 16 runs (150 atoms): 1,159 to 2,894 s each on 4 vCPUs (AMD EPYC, Intel Xeon).", "relaxation of the sheet on the film with PET-MAD and D3, 16 runs (186 atoms): 396 to 979 s each on 4 vCPUs (AMD EPYC, Intel Xeon).", "r²SCAN+rVV10 relaxation of the stack in our DFT code, 16 runs (186 atoms): 117 to 529 s each on 16 vCPUs (AMD EPYC, Intel Xeon)."]}